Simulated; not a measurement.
{"formula": "PbS", "space_group": "P2_1/m", "property": "electric field gradients and quadrupole couplings", "method": {"name": "r²SCAN+rVV10", "program": "dft", "known_error": "In our tests on 74 crystals, 83 quadrupole couplings of various elements lay typically 10% from the measured ones, and within 25% four times in five, though small ones can be far off."}, "notes": ["The gradients are for atoms at rest. Vzz is the tensor's principal value of largest size. A coupling is the size of eQVzz/h, for the isotope's tabulated quadrupole moment Q (Stone, IAEA, INDC(NDS)-0833, 2021). A site's number counts its element's sites in the structure's order.", "Spin–orbit coupling is left out, which can move the gradients at and beside Pb. In our tests it moved some heavy elements' by next to nothing, and Bi's in Bi₂Se₃ by over half.", "We haven't compared a gradient at Pb1 and Pb2 with measurement, so the known error doesn't cover it."], "caution": "Some of these results are doubtful; see the notes after them.", "values": {"sites": {"Pb1": {"Vzz_1e21_V_per_m2": -22.5, "asymmetry": 0.83}, "Pb2": {"Vzz_1e21_V_per_m2": -10.1, "asymmetry": 0.56}, "S1": {"Vzz_1e21_V_per_m2": -5.19, "asymmetry": 0.51, "Vzz_axis": "towards a neighbouring Pb", "isotope": "33S", "quadrupole_coupling_size_MHz": 8.71, "highest_NQR_line_MHz": 4.54}, "S2": {"Vzz_1e21_V_per_m2": 2.31, "asymmetry": 0.12, "Vzz_axis": "along c (towards a neighbouring Pb)", "isotope": "33S", "quadrupole_coupling_size_MHz": 3.88, "highest_NQR_line_MHz": 1.94}}}, "structure": {"cell": {"a": 5.869, "b": 3.979, "c": 9.98, "beta": 88.99}, "sites": [["Pb", "2e", 0.2372, 0.25, 0.1182], ["Pb", "2e", 0.7607, 0.25, 0.394], ["S", "2e", 0.0674, 0.25, 0.8452], ["S", "2e", 0.2476, 0.25, 0.4156]], "relaxed_in": "r²SCAN+rVV10", "starting_structure": "a calculated one from the Open Quantum Materials Database"}, "ground_state": {"method": "r²SCAN+rVV10", "program": "dft", "energy_above_hull_meV_per_atom": 98, "magnetic_order": "none"}, "notes_on_the_results": {"notes": ["By Löwdin's projections, S1's p orbital along the axis of Vzz holds 1.64 electrons, and the two across it 1.51 each on average; S2's p orbital along the axis of Vzz holds 1.52 electrons, and the two across it 1.58 each on average. These counts move charge from anions to cations, so they compare only between sites with like neighbours, and to about 0.03 electron. In our tests an imbalance of under 0.2 electron followed the gradient poorly.", "Where the asymmetry is near 1, Vzz's sign and axis say little.", "The remaining notes are on the crystal's structure and ground state.", "The crystal lies 98 meV per atom above another structure of this formula, a measured one (COD 9013402) in space group Fm-3m.", "Spin–orbit coupling narrows the gap in r²SCAN+rVV10 little, if at all. In our tests on such compounds of Pb, Bi or Po, that gap was typically 20 to 30% narrower than HSE06's, which may itself be too wide."]}, "run_times": {"this_property": ["r²SCAN+rVV10 single point with electric field gradients (8 atoms, 168 k-points): 18 s on 4 vCPUs (Intel Xeon).", "r²SCAN+rVV10 single point (8 atoms, 168 k-points): 32 s on 4 vCPUs (Intel Xeon).", "Together these used 3.3 vCPU-minutes."]}}